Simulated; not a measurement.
{"formula": "GdCuPb", "space_group": "P6_3/mmc", "property": "plasma frequency and Fermi velocity", "method": {"name": "r²SCAN", "program": "The DFT code and BoltzTraP2 26.3.1", "known_error": "In our tests on 28 metals, its plasma frequencies missed the measured ones by 13% in the median and were mostly too high, most of all in the magnets Fe and FeSn, at 1.7 and 2.6 times the measured."}, "notes": ["BoltzTraP2 interpolated the bands from 2223 irreducible k-points. The sums over the Fermi surface are at 300 K, without spin–orbit coupling, averaged over magnetic domains. The plasma frequency is Drude's, unscreened. All electrons are taken to have one mean free path λ, which isn't calculated. Correlations that make electrons heavier are left out.", "These are the figures of the magnetic order that is given, and can change much with that order.", "The remaining notes are on the crystal's structure and ground state.", "A real form can lie above another if it is made at high pressure or temperature. DFT can also misrank two forms, as r²SCAN puts rutile above anatase, and hcp Co above bcc.", "r²SCAN can choose the wrong magnetic order in a metal."], "values": {"plasma_frequency_eV": 2.22, "rms_fermi_velocity_1e5_m_per_s": 4.59, "resistivity_times_mean_free_path_1e-16_ohm_m2": 51.8, "lowest_plasma_frequency_eV": 1.72, "highest_plasma_frequency_eV": 2.43, "resistivity_times_mean_free_path_along_best_axis_1e-16_ohm_m2": 45.7, "resistivity_times_mean_free_path_along_worst_axis_1e-16_ohm_m2": 70.9}, "structure": {"cell": {"a": 4.587, "c": 7.581}, "sites": [["Gd", "2a", 0, 0, 0], ["Cu", "2c", "1/3", "2/3", 0.25], ["Pb", "2d", "1/3", "2/3", 0.75]], "relaxed_in": "r²SCAN", "starting_structure": "a calculated one from the Materials Project"}, "ground_state": {"method": "r²SCAN", "program": "dft", "energy_above_hull_meV_per_atom": 69, "magnetic_order": "antiferromagnetic"}, "notes_on_the_results": {"notes": ["The plasma frequency is 2.43 eV in the ab plane and 1.72 along c, with a root mean square of 2.22. On their own k-mesh, these sums have 0.21 states per eV and atom at the Fermi level.", "The resistivity times λ is 45.7 × 10⁻¹⁶ Ω m² in the ab plane and 70.9 along c, with a harmonic mean of 51.8.", "The remaining notes are on the crystal's structure and ground state.", "The crystal lies 69 meV per atom above another structure of this formula, one built by analogy with a form of GdAuPb, in space group F-43m."]}, "run_times": {"this_property": ["r²SCAN single point with band energies, 13 runs (12 atoms, 504 k-points, spin-polarised): from 35 s (bands at 60 k-points) to 95 s (bands at 556 k-points) on 16 vCPUs (AMD EPYC), summing to 15 min.", "BoltzTraP2, band interpolation and Boltzmann transport, 5 runs (12 atoms, 16 bands): from 4 s (60 irreducible k-points) to 31 s (2,223 irreducible k-points) on 4 vCPUs (AMD EPYC), summing to 56 s.", "Together these used 4.1 vCPU-hours."]}}